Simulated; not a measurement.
{"formula": "TiMn5Al4", "space_group": "P4/mmm", "property": "magnetic ground state among collinear orders", "method": {"name": "r²SCAN", "program": "dft", "known_error": "On metals of V to Ni other than oxides and halides in our tests, it told rightly whether a magnet has a net moment or is an antiferromagnet in 82 of 96, made strong magnets' net moments 14% too large on average, and gave moments to 13 of 22 that have no magnetic order. Its competing phases and elements may have used any of our builds. Put on one zero, their energies agreed within 0.13 meV per atom in nine of ten, but about one magnetic run in fifty ended in another state."}, "notes": ["The moments are spins alone, and a site's is that within a sphere whose radius is about 0.4 of its atom's shortest bond.", "A label such as Mn1 counts that element's sites, in the structure's order.", "Moments that are too large can reverse the polarisation's sign, as they do in iron.", "In our tests r²SCAN made most magnetic metals' net moments too large, a few by over half. A weak moment can be several times too large, and even a large one may not be real.", "r²SCAN's large moments on Mn made several metals' volumes over 5% too large in our tests."], "caution": "Some of these results are doubtful; see the notes after them.", "structure": {"cell": {"a": 3.086, "c": 14.836}, "sites": [["Ti", "1a", 0, 0, 0], ["Mn", "1d", 0.5, 0.5, 0.5], ["Mn", "2h", 0.5, 0.5, 0.1007], ["Mn", "2h", 0.5, 0.5, 0.3015], ["Al", "2g", 0, 0, 0.1993], ["Al", "2g", 0, 0, 0.4007]], "relaxed_in": "r²SCAN", "starting_structure": "a calculated one from the Alexandria database"}, "values": {"magnetic_order": "ferrimagnetic", "kind_of_order_is_decided_in_this_method": true, "net_moment_μB_per_formula_unit": 14.36, "magnetisation_T": 1.18, "site_moments_μB": {"Ti": -1.06, "Mn1": 3.32, "Mn2": 3.09, "Mn3": 3.31, "Al1": -0.11, "Al2": -0.09}, "spin_polarisation_at_fermi_level_percent": -18, "list_of_orders": [{"order": "parallel spins on Mn1, Mn2 and Mn3 with Ti opposed", "energy_meV_per_magnetic_atom": 0}, {"order": "spins opposed in none of the Mn1–Mn3 pairs at 2.95 Å, all of the Mn2–Mn3 pairs at 2.98 Å, none of the Mn2–Mn2 pairs at 2.99 Å and none of the Mn1–Mn1 pairs at 3.09 Å", "energy_meV_per_magnetic_atom": 45}, {"order": "spins opposed in none of the Mn1–Mn3 pairs at 2.95 Å, none of the Mn2–Mn3 pairs at 2.98 Å, all of the Mn2–Mn2 pairs at 2.99 Å and none of the Mn1–Mn1 pairs at 3.09 Å", "energy_meV_per_magnetic_atom": 46}, {"order": "spins opposed in all of the Mn1–Mn3 pairs at 2.95 Å, none of the Mn2–Mn3 pairs at 2.98 Å, none of the Mn2–Mn2 pairs at 2.99 Å and none of the Mn1–Mn1 pairs at 3.09 Å", "energy_meV_per_magnetic_atom": 59}]}, "ground_state": {"method": "r²SCAN", "program": "dft", "energy_above_hull_meV_per_atom": 53}, "notes_on_the_results": {"notes": ["By their coarse meshes of k-points, the list's energies can be several meV off.", "The polarisation is averaged over about 0.1 eV, and is negative since it favours the minority spin.", "This is the lowest state found from 27 collinear starts. The list's distances and energies, per Mn, are from rougher runs with fewer k-points, on the structure relaxed from parallel spins. With the two compared states relaxed and with the full k-points, the best other state of this shape whose large spins aren't parallel lies 40 meV per Mn higher. One opposed order ends in a cell of another shape, which differs from this one by a strain of up to 18%, and lies 8.8 meV per Mn above this state. That isn't a coupling of the spins. An order that turns over less often, as with two layers up and two down, or unevenly, as with one spin in four, lies closer to parallel spins, at +25 meV per Mn with the full k-points, but isn't counted as the best other state. The list leaves out further states, from +80 up."]}}